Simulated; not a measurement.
{"formula": "BeAlSiO4(OH)", "space_group": "P2_1/c", "property": "the electronic and static permittivities, Born charges and optical vibrations at Γ", "method": {"name": "the dielectric response, starting from the crystal as relaxed in HSE06", "program": "our DFT code", "run_in": "HSE06", "as_run": ["Our DFT code calculated the response to a field and the vibrations at Γ by perturbation theory in HSE06, for the relaxed crystal. The force constants come from a coarser k-mesh than usual, and are corrected by the change that r²SCAN shows between the two."], "by_quantity": ["birefringence: HSE06, of the electrons alone, at long wavelengths; in size", "refractive index: HSE06, of the electrons alone, at long wavelengths"], "in_general": "Perturbation theory gives the electronic permittivity and, except in most magnets, the Born charges. Where it can't take the ground state's functional, another stands in. Harmonic vibrations give the ions' part. Against measurements, r²SCAN's electronic permittivity was typically 5% off (HSE06's 2%), at worst 31% high or 66% low, and the top frequency 3%. Across 120 crystals, r²SCAN's static permittivity was typically 4% off below 20, and 21% above. Our DFT code gives the electrons' response and force constants. A repeat uses VASP. Our own scripts take slopes where runs give only forces or Berry phases, impose symmetry and sum rules, find the modes, and apply Gonze and Lee's formulas."}, "notes": ["Our DFT code calculated the response to a field and the vibrations at Γ by perturbation theory in HSE06, for the relaxed crystal. The force constants come from a coarser k-mesh than usual, and are corrected by the change that r²SCAN shows between the two."], "values": {"electronic_permittivity": 2.7, "static_permittivity": 6.5, "refractive_index": 1.642, "birefringence": 0.019, "lowest_optical_vibration_at_Γ_in_cm⁻¹": 92, "highest_vibration_at_Γ_without_the_longitudinal_shift_in_cm⁻¹": 3803, "highest_vibration_at_Γ_with_the_longitudinal_shift_in_cm⁻¹": 3803}, "structure": {"cell": {"a": 4.631, "b": 14.339, "c": 4.777, "beta": 100.28}, "sites": [["Be", "4e", 0.0429, 0.1989, 0.3261], ["Al", "4e", 0.4578, 0.5549, 0.2489], ["H", "4e", 0.5113, 0.2039, 0.4751], ["Si", "4e", 0.0368, 0.6005, 0.6767], ["O", "4e", 0.025, 0.7001, 0.8431], ["O", "4e", 0.1527, 0.6233, 0.3793], ["O", "4e", 0.2644, 0.533, 0.8816], ["O", "4e", 0.2874, 0.0527, 0.8997], ["O", "4e", 0.3775, 0.1676, 0.3407]], "relaxed_in": "HSE06", "starting_structure": "a measured one from the Crystallography Open Database"}, "notes_on_the_results": {"notes": ["Electronic permittivity ε∞, with the ions held: 2.68 along b, and from 2.67 to 2.73 in the plane of a and c, with a mean of 2.70. Well below the gap and above the vibrations, the mean gives a refractive index of 1.642, and the birefringence is 0.019.", "Born charges in e, as means over directions, with their range over an element's sites: Be +1.89, Al +3.05, H +0.49, Si +3.22, O −1.84 to −1.42.", "Static permittivity, with the ions free and the cell held: 6.46 along b, and from 5.88 to 7.13 in the plane of a and c, with a mean of 6.49. Of the 3.80 that the ions add to the mean, 0.67 comes from the vibration at 393 cm⁻¹ (kinetic energy 61% O and 34% Al) and 0.31 from that at 442 cm⁻¹ (80% O and 10% Al). The polar vibrations' mean frequency, weighted by what each adds and taken over inverse squares, is 505 cm⁻¹. That leaves out those under 310 cm⁻¹, which together add only 0.04.", "Optical vibrations at Γ, without the longitudinal shift, run from 92 to 3803 cm⁻¹, and number 105. The lowest one's kinetic energy is 55% O, 22% Al and 20% Si, and the highest one's 94% H. With the field that a long polar wave brings, the highest frequency in any direction is 3803 cm⁻¹."]}, "run_times": {"this_calculation": ["Our DFT code, HSE06 DFPT Γ-point phonons with their ground state (36 atoms, 16 k-points): 9.4 min on 16 vCPUs (AMD EPYC).", "Our DFT code, r²SCAN DFPT Γ-point phonons with their ground state, 2 runs (36 atoms): 28 s (16 k-points) and 37 s (30 k-points) on 16 vCPUs (AMD EPYC).", "Our DFT code, HSE06 single point (36 atoms, 10 k-points): 10 s on 16 vCPUs (AMD EPYC).", "Our DFT code, HSE06 DFPT permittivity and Born charges with their ground state (36 atoms, 10 k-points): 2.9 min on 16 vCPUs (AMD EPYC).", "Together these used 3.6 vCPU-hours."]}}